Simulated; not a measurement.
{"formula": "C4H6AgN3", "space_group": "I-42d", "property": "spin–orbit splittings at the band edges", "method": {"name": "r²SCAN with spin–orbit coupling", "program": "dft", "known_error": "In our tests on 11 semiconductors with no atom heavier than tellurium, r²SCAN's split-off energies were typically 5% under the measured ones (in Carrier and Wei, arXiv:cond-mat/0403409), while its gaps are usually too narrow, and its spin splittings have had only one test against measurement (Sakano et al., arXiv:1205.3005)."}, "notes": ["The bands, and so the gap, were made self-consistent with spin–orbit coupling, with no atom moved.", "Coordinates of k are in the reciprocal axes of the conventional cell.", "The remaining notes are on the crystal's structure and ground state.", "The gap in r²SCAN+rVV10 is typically 20 to 30% too narrow, by our tests."], "caution": "The crystal's structure or ground state is in some doubt; see the notes after the results.", "values": {"r²SCAN_gap_without_the_coupling_eV": 3.19, "r²SCAN_gap_with_the_coupling_eV": 3.15, "valence_top_at": "Γ", "conduction_bottom_at": "zone-boundary point k = (0.5, 0, 0.5)", "valence_spin_splitting_meV": 0, "valence_spin_splitting_coefficient_α_eV_Å": "under 0.05", "conduction_spin_splitting_meV": 0, "conduction_spin_splitting_coefficient_α_eV_Å": "under 0.05"}, "structure": {"cell": {"a": 14.864, "c": 4.901}, "sites": [["Ag", "8d", 0.1836, 0.25, 0.125], ["C", "16e", 0.0027, 0.639, 0.5018], ["C", "16e", 0.0325, 0.7025, 0.2869], ["N", "8d", 0.0233, 0.25, 0.125], ["N", "16e", 0.1183, 0.7194, 0.2301], ["H", "16e", 0.0483, 0.17, 0.6186], ["H", "16e", 0.0278, 0.0789, 0.8372], ["H", "16e", 0.0597, 0.619, 0.6281]], "relaxed_in": "r²SCAN+rVV10", "starting_structure": "a measured one from the Crystallography Open Database"}, "ground_state": {"method": "r²SCAN+rVV10", "program": "dft", "energy_above_hull_meV_per_atom": 179, "magnetic_order": "none"}, "notes_on_the_results": {"notes": ["Without the coupling, neither edge is a threefold level that lies clear of the other bands, so no split-off energy is given.", "Spins at the valence edge: the band's two branches lie within 1 meV of each other. Near Γ they have no splitting that is linear in k, or one with a coefficient under 0.05 eV Å. The fit gives about 0.039, which is too small to be resolved here.", "Spins at the conduction edge: the band's two branches lie within 1 meV of each other. Near the zone-boundary point k = (0.5, 0, 0.5) they have no splitting that is linear in k, or one with a coefficient under 0.05 eV Å. The fit gives about 0.012, which is too small to be resolved here.", "The remaining notes are on the crystal's structure and ground state.", "Its volume ends 7% smaller than in the measured structure from which it began.", "Learned potentials relaxed some other structures of this formula and put them higher, and DFT didn't calculate them, so one may still be lower."]}, "run_times": {"this_property": ["r²SCAN single point (56 atoms, 24 k-points): 21 s on 4 vCPUs (AMD EPYC).", "r²SCAN single point (56 atoms, 81 k-points): 20 s on 16 vCPUs (AMD EPYC).", "r²SCAN single point with band energies, 2 runs (56 atoms, 24 k-points): 15 s (bands at 9 k-points) and 26 s (bands at 22 k-points) on 16 vCPUs (AMD EPYC).", "r²SCAN+SOC single point with band energies (56 atoms, 24 k-points, with a search for the band edges over many further k-points): 1.8 min on 16 vCPUs (AMD EPYC).", "Together these used 47 vCPU-minutes."]}}